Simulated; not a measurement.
{"material": "amorphous SiO₂/largely crystalline HfO₂ with an oxide layer of 75% Pb and 25% V", "family": "dipole layers between amorphous silica and largely crystalline hafnia", "design": {"dopant": "Pb", "codopant": "V", "share": 25}, "added_cations_1e14_per_cm2": {"Pb": 5.44, "V": 1.81}, "method": "Learned potentials made this structure. NEP89 quenched the two films, and PET-MAD relaxed them, and then, with every mass set to 25 u, melted the middle of the stack at 5000 K, held it at 3200 K for 4.5 ps, cooled it to 1400 K in 9 ps and then to 100 K, and relaxed it. r²SCAN at 500 eV (PAW, Γ point, dipole correction) then relaxed it for up to 12 steps, towards 0.12 eV/Å. Atoms tagged 0 stayed where the potentials put them, and those tagged 2 moved as one body. The undoped stacks' and crystalline oxides' values were calculated beforehand in the DFT code, with the same PAW files. A threshold shift is the vacuum step of a blank, which is the same stack with a layer of HfO₂, less this stack's.", "check_against_measurements": "This method missed its check: for six elements, differences between mean shifts were 0.32 V off, where 0.25 was allowed and predicting no change gives 0.44. That supports a large change's direction, and not its size. The other quantities are unchecked. No measured shift was compared for Pb. No measured shift was compared for V.", "limits": "There is no silicon channel, gate metal or fixed charge, and the layer was put at the interface by hand. The potentials have no explicit long-range electrostatics. PET-MAD's energies favour large dipoles more than r²SCAN's do, so it probably exaggerates differences between layers. The slab's free faces can set its gap. The melt's height is fixed by an assumed volume for each oxide, which the added thickness mostly repeats.", "note": "This is one small glass. Its step scatters from glass to glass by 0.6 to 1.2 V, depending on the layer, so only the mean of many is a prediction. A state's shares are as the DFT code divides it among the atoms, and another division would give other shares.", "zero_of_the_shifts": "The blank only adds HfO₂ to HfO₂, which should shift nothing, yet its vacuum step lies 0.26 ± 0.05 V from that of the stack with no layer, for an unknown cause. So the zero of these shifts is unsure by about that much, and those from the blank were mostly more negative than the measured ones.", "threshold_shift_of_all_cells_V": {"mean": -0.784, "standard_error": 0.07, "cells": 127, "mean_from_the_stack_with_no_layer": -0.523}, "r2SCAN": {"vacuum_step_hafnia_less_silica_eV": -1.365, "slab_gap_eV": 2.856, "highest_filled_state_shares": {"Si": 0.01, "O": 0.81, "Hf": 0.02, "Pb": 0.15, "V": 0.01}, "lowest_empty_state_shares": {"Si": 0.0, "O": 0.25, "Hf": 0.02, "Pb": 0.07, "V": 0.66}, "threshold_shift_V": -0.175, "largest_force_left_eV_per_angstrom": 0.763, "dopants": {"Pb": {"effective_coordination_number": 3.38, "oxygen_bond_angstrom": 2.349, "share_of_its_oxygens_on_Si": 0.3, "share_of_its_oxygens_on_Hf": 0.6}, "V": {"effective_coordination_number": 3.6, "oxygen_bond_angstrom": 1.73, "share_of_its_oxygens_on_Si": 0.0, "share_of_its_oxygens_on_Hf": 0.62}}, "Si_O_Si_bridges": 47, "oxygens_on_one_Si": 3, "O_O_bonds": 0}, "structure_from_the_learned_potentials": {"cell_angstrom": [10.5, 10.5, 30.0], "elements": "Si O Si O O O O Si Si Si O Si Si O O O O O Si O O O Si Si O O Si O O Si Si O Si O O O O O Si O O Si O O O O O Si Si O O O O Si Si O O O O O O Si Si O O O O Si O Si O O O Hf Hf O Hf Hf O Hf Hf O O O O O O O O O Hf Hf Hf O O O O O O O Hf Hf Hf Hf O O O O Hf O O O Hf O O Hf O O O O O Hf O O O O O Hf O O O O Hf O Hf Hf Hf Hf O O O O O Hf O O Pb O O O O O Pb O O Pb O V O Pb Pb Pb V", "tags": "1111100100001101100111010101011000010011100001010010110000011100101110112221112112112111112221111212111212121111121222121121221211121111121112211111111111111111111", "positions_angstrom": [[6.337, 6.856, 9.639], [9.679, 9.309, 12.942], [1.789, 4.268, 10.56], [3.246, 1.308, 12.05], [7.044, 0.399, 9.546], [4.228, 0.771, 6.017], [3.615, 0.023, 8.372], [10.348, 6.461, 10.167], [8.544, 1.323, 6.133], [1.654, 8.799, 6.638], [7.317, 7.693, 6.115], [6.32, 3.353, 6.17], [7.966, 5.622, 11.768], [7.183, 3.012, 10.187], [10.498, 6.438, 8.559], [6.598, 6.02, 11.011], [1.047, 5.636, 10.919], [3.289, 8.769, 6.468], [4.272, 9.977, 6.987], [6.666, 8.379, 9.967], [0.503, 0.617, 12.193], [7.774, 4.12, 12.467], [1.027, 1.058, 5.849], [5.888, 3.002, 9.195], [3.034, 5.487, 8.034], [4.707, 2.1, 9.873], [7.544, 6.204, 6.757], [9.05, 5.571, 10.579], [8.376, 9.32, 7.998], [4.692, 1.299, 11.272], [7.409, 2.655, 11.775], [3.107, 3.1, 7.144], [0.102, 6.146, 6.979], [7.594, 2.522, 5.585], [7.888, 10.376, 5.718], [8.629, 1.657, 12.085], [9.104, 5.886, 6.45], [1.35, 9.315, 8.179], [1.67, 1.468, 11.492], [9.529, 0.064, 10.172], [0.393, 7.335, 13.912], [2.081, 4.222, 7.679], [1.308, 1.248, 7.454], [0.946, 4.78, 6.671], [2.177, 1.953, 5.071], [1.433, 3.07, 11.579], [8.712, 1.345, 7.778], [6.606, 9.804, 10.672], [7.343, 9.203, 6.718], [6.665, 4.953, 6.177], [5.863, 2.068, 12.189], [1.139, 9.95, 5.591], [5.108, 10.238, 11.153], [4.057, 5.418, 9.29], [8.544, 0.18, 8.902], [5.803, 9.532, 7.109], [6.145, 2.661, 7.648], [0.892, 7.412, 6.329], [7.179, 6.339, 8.336], [6.003, 5.339, 14.088], [1.405, 3.733, 9.074], [9.223, 0.095, 11.847], [2.012, 0.276, 8.566], [4.918, 3.121, 5.333], [3.347, 4.73, 10.582], [10.025, 1.533, 5.489], [1.79, 0.879, 10.001], [9.343, 7.831, 13.691], [5.34, 4.499, 9.038], [3.613, 2.255, 5.844], [4.71, 6.876, 9.452], [7.655, 9.887, 11.87], [2.006, 9.703, 23.08], [9.012, 8.032, 24.211], [0.273, 5.595, 22.602], [5.559, 7.206, 18.609], [9.009, 2.684, 21.996], [5.214, 2.779, 18.162], [9.022, 4.606, 23.108], [3.917, 5.808, 18.467], [5.548, 8.011, 20.515], [7.263, 6.787, 24.338], [0.997, 3.887, 19.044], [7.186, 1.13, 21.795], [5.511, 1.64, 23.785], [2.031, 6.656, 18.853], [7.281, 9.054, 20.859], [3.87, 6.389, 20.57], [0.57, 0.91, 17.953], [5.456, 1.875, 20.039], [3.754, 0.304, 23.618], [7.255, 0.304, 23.629], [5.51, 8.04, 24.204], [3.452, 3.921, 17.874], [3.749, 3.69, 21.538], [5.713, 0.43, 15.725], [1.994, 1.61, 20.037], [3.765, 9.226, 24.921], [8.891, 9.848, 19.117], [9.013, 1.636, 23.801], [0.034, 0.511, 19.794], [0.209, 5.63, 18.788], [3.758, 0.334, 19.925], [3.773, 5.598, 22.601], [7.27, 3.69, 21.562], [2.012, 1.64, 23.783], [7.309, 6.419, 20.587], [2.002, 7.133, 22.404], [7.335, 5.801, 18.507], [3.763, 1.162, 21.818], [0.368, 9.049, 20.541], [7.112, 2.241, 14.504], [2.001, 2.682, 21.986], [5.523, 4.612, 23.098], [8.972, 4.598, 18.159], [0.252, 0.302, 23.628], [5.504, 7.132, 22.398], [3.763, 6.785, 24.341], [0.253, 3.669, 21.619], [0.258, 9.222, 24.929], [0.37, 5.766, 16.796], [7.244, 0.463, 19.806], [7.252, 9.225, 24.929], [8.413, 6.751, 12.848], [2.022, 4.61, 23.099], [0.263, 6.781, 24.348], [3.703, 1.351, 18.022], [7.278, 5.596, 22.6], [0.251, 1.144, 21.819], [9.006, 7.17, 18.662], [8.944, 1.748, 20.087], [5.512, 9.705, 23.069], [1.863, 2.453, 18.038], [2.614, 9.39, 18.93], [7.214, 4.243, 15.086], [9.016, 8.035, 20.486], [5.513, 2.72, 22.006], [2.009, 8.035, 24.209], [3.63, 6.7, 16.689], [3.801, 8.991, 21.046], [0.159, 6.416, 20.689], [9.016, 7.129, 22.403], [9.006, 9.699, 23.083], [2.129, 7.93, 20.43], [8.607, 2.73, 16.482], [0.834, 3.174, 16.328], [1.368, 8.586, 12.197], [10.413, 7.923, 10.762], [6.863, 1.402, 17.935], [5.474, 9.838, 19.274], [9.263, 4.658, 15.036], [8.528, 8.007, 15.074], [1.866, 5.807, 15.252], [5.738, 4.594, 18.895], [5.811, 3.262, 16.317], [9.734, 8.948, 16.884], [7.073, 5.81, 16.529], [7.198, 1.233, 16.126], [8.326, 0.059, 16.066], [4.15, 9.032, 17.255], [6.217, 7.296, 15.043], [4.795, 2.122, 14.533], [9.783, 3.935, 16.488]]}, "structure_after_r2SCAN": {"cell_angstrom": [10.5, 10.5, 30.0], "elements": "Si O Si O O O O Si Si Si O Si Si O O O O O Si O O O Si Si O O Si O O Si Si O Si O O O O O Si O O Si O O O O O Si Si O O O O Si Si O O O O O O Si Si O O O O Si O Si O O O Hf Hf O Hf Hf O Hf Hf O O O O O O O O O Hf Hf Hf O O O O O O O Hf Hf Hf Hf O O O O Hf O O O Hf O O Hf O O O O O Hf O O O O O Hf O O O O Hf O Hf Hf Hf Hf O O O O O Hf O O Pb O O O O O Pb O O Pb O V O Pb Pb Pb V", "tags": "1111100100001101100111010101011000010011100001010010110000011100101110112221112112112111112221111212111212121111121222121121221211121111121112211111111111111111111", "positions_angstrom": [[6.326, 6.914, 9.612], [9.635, 9.461, 12.888], [1.781, 4.332, 10.554], [3.243, 1.35, 12.078], [7.03, 0.42, 9.504], [4.228, 0.771, 6.017], [3.615, 0.023, 8.372], [10.327, 6.524, 10.166], [8.544, 1.323, 6.133], [1.654, 8.799, 6.638], [7.317, 7.693, 6.115], [6.32, 3.353, 6.17], [7.892, 5.756, 11.771], [7.167, 3.041, 10.177], [10.498, 6.438, 8.559], [6.52, 6.095, 10.997], [0.969, 5.648, 10.942], [3.289, 8.769, 6.468], [4.272, 9.977, 6.987], [6.67, 8.43, 9.98], [0.476, 0.744, 12.199], [7.703, 4.263, 12.423], [1.027, 1.058, 5.849], [5.871, 3.024, 9.194], [3.034, 5.487, 8.034], [4.696, 2.139, 9.913], [7.544, 6.204, 6.757], [8.98, 5.729, 10.583], [8.376, 9.32, 7.998], [4.708, 1.363, 11.33], [7.37, 2.79, 11.784], [3.107, 3.1, 7.144], [0.102, 6.146, 6.979], [7.594, 2.522, 5.585], [7.888, 10.376, 5.718], [8.591, 1.791, 12.146], [9.104, 5.886, 6.45], [1.35, 9.315, 8.179], [1.682, 1.52, 11.48], [9.515, 0.153, 10.183], [0.139, 7.521, 14.027], [2.081, 4.222, 7.679], [1.308, 1.248, 7.454], [0.946, 4.78, 6.671], [2.177, 1.953, 5.071], [1.48, 3.124, 11.574], [8.712, 1.345, 7.778], [6.588, 9.868, 10.659], [7.343, 9.203, 6.718], [6.665, 4.953, 6.177], [5.852, 2.168, 12.244], [1.139, 9.95, 5.591], [5.106, 10.3, 11.182], [4.062, 5.468, 9.276], [8.544, 0.18, 8.902], [5.803, 9.532, 7.109], [6.145, 2.661, 7.648], [0.892, 7.412, 6.329], [7.179, 6.339, 8.336], [5.784, 6.02, 13.991], [1.416, 3.755, 9.082], [9.192, 0.246, 11.84], [2.012, 0.276, 8.566], [4.918, 3.121, 5.333], [3.325, 4.848, 10.591], [10.025, 1.533, 5.489], [1.803, 0.888, 10.007], [9.144, 8.061, 13.678], [5.32, 4.52, 9.032], [3.613, 2.255, 5.844], [4.71, 6.934, 9.375], [7.617, 10.026, 11.869], [1.092, 10.564, 23.204], [8.098, 8.893, 24.335], [-0.641, 6.456, 22.726], [4.619, 8.105, 18.768], [8.104, 3.552, 22.12], [4.282, 3.594, 18.239], [8.108, 5.467, 23.232], [3.018, 6.578, 18.691], [4.634, 8.908, 20.678], [6.349, 7.648, 24.462], [-0.384, 4.454, 18.796], [6.258, 2.001, 21.927], [4.596, 2.501, 23.909], [1.09, 7.278, 19.118], [6.392, 9.902, 21.039], [3.007, 7.26, 20.73], [-0.24, 1.533, 18.086], [4.54, 2.754, 20.141], [2.839, 1.165, 23.742], [6.34, 1.165, 23.753], [4.596, 8.901, 24.328], [2.457, 4.684, 18.236], [2.831, 4.563, 21.657], [4.897, 1.207, 15.782], [1.088, 2.469, 20.147], [2.851, 10.087, 25.045], [7.988, 10.681, 19.314], [8.099, 2.497, 23.925], [-0.895, 1.345, 19.929], [-0.782, 6.404, 18.854], [2.859, 1.148, 20.032], [2.859, 6.46, 22.725], [6.357, 4.557, 21.699], [1.098, 2.501, 23.907], [6.419, 7.287, 20.674], [1.087, 7.994, 22.528], [6.394, 6.744, 18.602], [2.856, 2.026, 21.927], [-0.496, 9.893, 20.655], [6.51, 3.024, 14.949], [1.095, 3.534, 22.114], [4.609, 5.474, 23.222], [7.87, 5.455, 18.189], [-0.662, 1.163, 23.752], [4.589, 7.993, 22.522], [2.848, 7.646, 24.465], [-0.645, 4.538, 21.699], [-0.656, 10.083, 25.053], [-0.389, 6.517, 16.946], [6.346, 1.303, 19.965], [6.338, 10.086, 25.053], [8.304, 6.94, 12.814], [1.108, 5.471, 23.223], [-0.651, 7.642, 24.472], [2.832, 2.103, 18.103], [6.364, 6.457, 22.724], [-0.661, 2.016, 21.937], [8.17, 8.02, 18.736], [8.024, 2.613, 20.215], [4.598, 10.566, 23.193], [0.983, 3.126, 18.103], [1.833, 10.063, 18.998], [6.362, 5.13, 15.568], [8.131, 8.876, 20.607], [4.596, 3.576, 22.128], [1.095, 8.896, 24.333], [2.698, 7.42, 16.93], [2.865, 9.868, 21.211], [-0.835, 7.221, 20.798], [8.101, 7.99, 22.527], [8.092, 10.56, 23.207], [1.23, 8.739, 20.533], [8.063, 3.125, 16.924], [0.144, 3.81, 16.345], [1.282, 8.659, 12.265], [10.451, 8.0, 10.727], [5.948, 2.202, 18.027], [4.6, 10.706, 19.477], [8.38, 5.218, 15.469], [8.192, 8.489, 14.934], [1.239, 6.119, 15.535], [4.869, 5.436, 18.906], [4.686, 4.174, 16.35], [9.019, 9.621, 16.948], [6.116, 6.92, 16.604], [6.408, 1.839, 16.303], [7.391, 0.508, 16.234], [3.362, 9.648, 17.322], [5.938, 8.153, 14.644], [4.276, 2.896, 14.392], [9.045, 4.435, 16.835]]}, "run_times": ["melt and quench of 2 cells with the learned potential PET-MAD, 64 runs (163 atoms): 3,244 to 5,828 s each on 4 vCPUs (AMD EPYC, Intel Xeon).", "r²SCAN relaxation, 127 runs (163 atoms): 108 to 819 s each on 16 vCPUs (AMD EPYC, Intel Xeon).", "HSE06 single point, 4 runs (163 atoms): 756 to 891 s each on 16 vCPUs (AMD EPYC)."]}